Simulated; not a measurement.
{"formula": "SrIrPtSn2", "space_group": "P4/nmm", "property": "relaxed structure and formation energy", "method": {"name": "r²SCAN", "program": "our DFT code", "known_error": "On alloys and other crystals with few anions or none in our tests, it missed measured formation enthalpies by 0.05 eV per atom and volumes by 1.5% on average. Its competing phases and elements may have used any of our builds. Put on one zero, their energies agreed within 0.13 meV per atom in nine of ten, but about one magnetic run in fifty ended in another state."}, "notes": ["A learned potential took the relaxation's first steps, and DFT finished it. No distortion of lower symmetry was looked for, except any that an order of spins or orbitals brings, so the crystal may be unstable against one.", "The values with spin–orbit coupling rest on a further run, with no atom moved. All the others leave it out. In our tests on six compounds, our DFT code and VASP differed by 0.01 eV per atom on average in the coupling's effect on the formation energy.", "The hull is built from a list of measured and predicted phases of these elements, in the same method. Most of those were relaxed by a learned potential and then loosely by DFT, which in a few left the potential's cell as it was.", "In our tests the cohesive energies of 22 transition metals missed by 0.4 eV per atom on average, and a compound carries its elements' errors in proportion.", "The states at the Fermi level are averaged over about 0.1 eV.", "A label such as Sn1 counts that element's sites, in the structure's order.", "The formation energy is relative to fcc Sr (ferromagnetic in r²SCAN, unlike the real metal; the moments lower that metal by about 8 meV per Sr atom), fcc Ir, fcc Pt and grey Sn.", "Our list of phases has no other structure of this formula, so none was compared.", "r²SCAN puts grey tin, the reference for Sn, about 0.1 eV per atom too far below white tin, the metal (against the real difference in Mehl et al., arXiv:2010.07168). So a metal's formation energy can be about 0.1 eV too high for each Sn atom, as our fit to measured intermetallics also finds, with a wide scatter. That changes its energy above the hull only where elemental Sn is a competing phase."], "structure": {"origin_choice": 2, "cell": {"a": 4.698, "c": 10.368}, "sites": [["Sr", "2c", 0.25, 0.25, 0.2439], ["Ir", "2c", 0.25, 0.25, 0.6249], ["Pt", "2a", 0.75, 0.25, 0], ["Sn", "2b", 0.75, 0.25, 0.5], ["Sn", "2c", 0.25, 0.25, 0.8753]], "relaxed_in": "r²SCAN", "before_relaxation": {"source": "a calculated one from the Open Quantum Materials Database", "space_group": "P4/nmm", "origin_choice": 2, "cell": {"a": 4.716, "c": 10.501}, "sites": [["Sr", "2c", 0.25, 0.25, 0.2447], ["Ir", "2c", 0.25, 0.25, 0.6253], ["Pt", "2a", 0.75, 0.25, 0], ["Sn", "2b", 0.75, 0.25, 0.5], ["Sn", "2c", 0.25, 0.25, 0.8745]]}}, "values": {"formation_energy_eV_per_atom": -0.673, "energy_above_hull_meV_per_atom": 20, "cohesive_energy_eV_per_atom": 4.9, "band_gap_eV": 0.0, "states_at_fermi_level_per_eV_per_atom": 0.53, "unenhanced_sommerfeld_coefficient_mJ_per_K2_per_mol_of_atoms": 1.26, "density_g_per_cm3": 10.34, "volume_Å3_per_atom": 22.88, "magnetic_order": "none", "formation_energy_with_spin_orbit_eV_per_atom": -0.645, "band_gap_with_spin_orbit_eV": 0.0, "states_at_fermi_level_with_spin_orbit_per_eV_per_atom": 0.56, "dimensions_of_bonding": 3, "is_polar": false, "nearest_neighbours_Å": {"Ir–Sn": 2.6, "Pt–Sn": 2.68, "Sr–Pt": 3.45}, "neighbours": {"Sr": "4 Pt at 3.45 Å, 8 Sn (4 at 3.54 and 4 at 3.55 Å) and 4 Ir at 3.59 Å [1 more Sn at 3.82 Å]", "Ir": "5 Sn (1 at 2.60 and 4 at 2.68 Å) and 4 Sr at 3.59 Å", "Pt": "4 Sn at 2.68 Å, 4 Pt at 3.32 Å and 4 Sr at 3.45 Å", "Sn1": "4 Ir at 2.68 Å, 4 Sn at 3.32 Å and 4 Sr at 3.55 Å", "Sn2": "1 Ir at 2.60 Å, 4 Pt at 2.68 Å and 4 Sr at 3.54 Å [1 more Sr at 3.82 Å]"}, "lowest_mixture_of_other_formulas": [{"formula": "SrIr2Sn2", "space_group": "P4/nmm", "share_of_atoms": 0.5, "formation_energy_eV_per_atom": -0.524, "structure_is_from": "OQMD"}, {"formula": "SrPt2Sn2", "space_group": "P2_1/m", "share_of_atoms": 0.5, "formation_energy_eV_per_atom": -0.862, "structure_is_from": "OQMD"}], "energy_above_that_mixture_meV_per_atom": 20}, "notes_on_the_results": {"notes": ["No lower state came from starting with parallel or opposed spins."]}, "run_times": {"relaxation_and_ground_state": ["The learned potential PET-MAD, first guess at the structure, which DFT may not use (10 atoms): 13 s on 4 vCPUs (Intel Xeon).", "Our DFT code, r²SCAN single point, 7 runs (10 atoms): from 18 s (144 k-points, light settings) to 43 s (144 k-points, spin-polarised, light settings) on 4 vCPUs (Intel Xeon), summing to 3.5 min.", "Our DFT code, r²SCAN single point, 4 runs (20 atoms, 72 k-points, spin-polarised, light settings): 34 to 42 s each on 16 vCPUs (Intel Xeon), summing to 2.5 min.", "Our DFT code, r²SCAN relaxation, 2 runs (10 atoms): 11 s (192 k-points, 4 steps) and 14 s (384 k-points, 6 steps) on 16 vCPUs (Intel Xeon).", "Our DFT code, r²SCAN single point with band energies (10 atoms, 196 k-points, bands at 121 k-points): 18 s on 16 vCPUs (Intel Xeon).", "Our DFT code, r²SCAN single point with density of states (10 atoms, 72 k-points, 576-point k-mesh for the density of states): 35 s on 4 vCPUs (Intel Xeon).", "Our DFT code, r²SCAN+SOC single point with density of states (10 atoms, 72 k-points, 576-point k-mesh for the density of states): 25 s on 16 vCPUs (Intel Xeon).", "Together these used 75 vCPU-minutes."]}}